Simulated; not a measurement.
{"formula": "BaMgSiO4", "space_group": "P6_3", "property": "phonon spectrum", "method": {"name": "harmonic phonons by finite displacements in r²SCAN", "program": "Our DFT code for the forces and phonopy 4.13 for the interpolation, with our own scripts for the force constants and sums", "known_error": "In our tests of r²SCAN, 11 of 136 crystals with a measured structure had an imaginary mode, and in 7 crystals whose lowest mode was at 20i to 73i cm⁻¹, VASP's lay within 9 cm⁻¹ of it."}, "notes": ["The LO–TO splitting is from Born charges and ε∞ found by perturbation theory in our DFT code with r²SCAN.", "The optical frequencies at Γ are without the shift of the longitudinal modes.", "The zone's boundary is listed only where a wave doubles the cell.", "A negative frequency is an imaginary one.", "Wavevectors q are in the reciprocal axes of the conventional cell.", "The remaining notes are on the crystal's structure and ground state.", "The gap in r²SCAN is typically 20 to 30% too narrow, by our tests."], "caution": "Some of these results are doubtful; see the notes after them.", "values": {"has_imaginary_modes": true, "most_imaginary_frequency_cm-1": -24, "most_imaginary_at": "q = (0, 0, 1/4)", "highest_frequency_cm-1": 997, "optical_frequencies_at_gamma_cm-1": [29, 29, 53, 53, 54, 67, 72, 75, 75, 78, 78, 82, 83, 83, 91, 91, 91, 91, 101, 108, 108, 113, 123, 123, 125, 128, 152, 152, 155, 155, 160, 165, 176, 176, 178, 188, 200, 200, 206, 206, 220, 220, 226, 233, 233, 235, 246, 249, 249, 282, 291, 310, 310, 327, 337, 337, 347, 349, 350, 350, 354, 369, 369, 390, 397, 407, 408, 408, 408, 408, 422, 435, 435, 438, 438, 449, 459, 459, 460, 462, 462, 521, 521, 532, 545, 545, 553, 553, 553, 566, 566, 579, 579, 583, 583, 594, 606, 621, 625, 864, 878, 878, 878, 880, 880, 911, 911, 915, 915, 923, 925, 925, 926, 926, 931, 932, 951, 954, 968, 968, 969, 969, 988], "highest_longitudinal_frequency_at_gamma_cm-1": 997, "frequencies_at_zone_boundary_cm-1": {"A": [23, 23, 44, 44, 54, 54, 55, 55, 65, 65, 68, 68, 70, 70, 87, 87, 91, 91, 98, 98, 105, 105, 105, 105, 113, 113, 120, 120, 158, 158, 158, 158, 158, 158, 180, 180, 186, 186, 186, 186, 190, 190, 209, 209, 214, 214, 215, 215, 245, 245, 258, 258, 302, 302, 312, 312, 334, 334, 338, 338, 349, 349, 360, 360, 363, 363, 400, 400, 401, 401, 425, 425, 430, 430, 433, 433, 440, 440, 452, 452, 461, 461, 463, 463, 530, 530, 533, 533, 547, 547, 558, 558, 562, 562, 579, 579, 580, 580, 605, 605, 621, 621, 875, 875, 877, 877, 881, 881, 910, 910, 915, 915, 923, 923, 926, 926, 937, 937, 944, 944, 966, 966, 975, 975, 992, 992], "M": [28, 36, 44, 49, 54, 54, 58, 67, 68, 73, 77, 77, 80, 84, 88, 89, 94, 99, 99, 104, 105, 107, 110, 112, 113, 117, 122, 123, 135, 139, 144, 145, 157, 161, 173, 173, 175, 180, 189, 197, 206, 207, 210, 211, 217, 217, 219, 233, 248, 255, 256, 272, 286, 292, 312, 314, 316, 324, 331, 338, 343, 344, 356, 357, 371, 381, 383, 393, 405, 409, 411, 416, 423, 429, 435, 439, 442, 444, 444, 446, 453, 459, 465, 465, 524, 526, 528, 540, 543, 556, 563, 567, 570, 575, 579, 580, 587, 600, 600, 614, 615, 615, 870, 871, 875, 879, 880, 880, 913, 914, 919, 920, 923, 923, 925, 926, 927, 930, 937, 946, 964, 973, 979, 987, 988, 992], "L": [40, 40, 52, 52, 57, 57, 64, 64, 71, 71, 73, 73, 80, 80, 85, 85, 92, 92, 101, 101, 104, 104, 110, 110, 121, 121, 123, 123, 134, 134, 152, 152, 158, 158, 171, 171, 173, 173, 184, 184, 193, 193, 205, 205, 212, 212, 227, 227, 264, 264, 278, 278, 296, 296, 313, 313, 322, 322, 330, 330, 342, 342, 354, 354, 361, 361, 395, 395, 406, 406, 412, 412, 428, 428, 436, 436, 443, 443, 457, 457, 459, 459, 470, 470, 529, 529, 532, 532, 540, 540, 567, 567, 572, 572, 578, 578, 598, 598, 601, 601, 608, 608, 875, 875, 876, 876, 878, 878, 912, 912, 918, 918, 923, 923, 925, 925, 930, 930, 937, 937, 972, 972, 982, 982, 989, 989]}, "dispersion_cm-1": {"(ζ, 0, 0)": {"ζ = 0": [0, 0, 0, 29, 44, 53, 53, 54, 67, 72, 75, 78, 78, 78, 82, 83, 83, 91, 91, 91, 93, "…", 966, 968, 969, 969, 988, 997], "ζ = 1/4*": [25, 28, 35, 44, 45, 54, 59, 61, 68, 69, 70, 78, 79, 83, 84, "…", 972, 974, 979, 988, 995], "ζ = 1/2": [28, 36, 44, 49, 54, 54, 59, 67, 68, 73, 77, 77, 80, 84, 88, "…", 973, 979, 987, 988, 992]}, "(ζ, ζ, 0)": {"ζ = 0": [0, 0, 0, 29, 44, 53, 53, 54, 67, 72, 75, 78, 78, 78, 82, 83, 83, 91, 91, 91, 93, "…", 966, 968, 969, 969, 988, 997], "ζ = 1/3*": [32, 34, 34, 52, 58, 58, 62, 62, 65, 76, 80, 80, 83, 84, 84, 95, 95, 96, 102, 102, 104, 109, "…", 940, 940, 969, 969, 979, 987, 987, 993], "ζ = 1/2": [28, 36, 44, 49, 54, 54, 59, 67, 68, 73, 77, 77, 80, 84, 88, "…", 973, 979, 987, 988, 992]}, "(0, 0, ζ)": {"ζ = 0": [0, 0, 0, 29, 29, 53, 53, 54, 69, 72, 75, 75, 78, 78, 83, 83, 87, 91, 91, 91, 91, 101, 108, 108, 117, "…", 954, 968, 968, 969, 969, 988, 995], "ζ = 1/4": [-24, 27, 33, 40, 51, 52, 52, 61, 62, 66, 71, 73, 76, 77, 81, "…", 966, 972, 973, 989, 994], "ζ = 1/2": [23, 23, 44, 44, 54, 54, 55, 55, 65, 65, 68, 68, 70, 70, 87, 87, 91, 91, 98, 98, 105, 105, 105, 105, 113, 113, 120, 120, 158, 158, 158, 158, "…", 937, 937, 944, 944, 966, 966, 975, 975, 992, 992]}}, "density_of_states": {"bin_width_cm-1": 50, "percent_of_modes": [3, 13, 8, 9, 6, 4, 6, 5, 8, 4, 4, 7, 3, 0, 0, 0, 0, 5, 10, 5], "percent_imaginary": "<0.1"}, "mean_frequency_cm-1": null, "zero_point_energy_meV_per_atom": null, "vibrational_entropy_J_per_K_mol_atoms": null, "isochoric_heat_capacity_J_per_K_mol_atoms": null}, "structure": {"cell": {"a": 9.128, "c": 8.757}, "sites": [["Ba", "2a", 0, 0, 0], ["Ba", "2b", "1/3", "2/3", 0.0172], ["Ba", "2b", "1/3", "2/3", 0.5247], ["Mg", "6c", 0.0124, 0.3317, 0.2132], ["Si", "6c", 0.0116, 0.3398, 0.8179], ["O", "6c", 0.0619, 0.3498, 0.9982], ["O", "6c", 0.0908, 0.236, 0.7326], ["O", "6c", 0.0939, 0.5343, 0.7568], ["O", "6c", 0.194, 0.7632, 0.3005]], "relaxed_in": "r²SCAN", "starting_structure": "a calculated one from the Materials Project"}, "ground_state": {"method": "r²SCAN", "program": "our DFT code", "energy_above_hull_meV_per_atom": 22, "magnetic_order": "none"}, "notes_on_the_results": {"notes": ["The force constants are from frozen waves at 4 distinct wavevectors, on a superlattice that is at least 17 Å across. One more wave was calculated, where the interpolation was imaginary.", "There are imaginary modes at 1 of the 5 wavevectors that were calculated. The lowest calculated mode is 24i cm⁻¹ at q = (0, 0, 1/4). It has 58% of its kinetic energy on O and 31% on Ba. O moves furthest. So the crystal would probably distort at 0 K, unless zero-point motion prevents it. Heat can make such a structure stable, which harmonic phonons can't show.", "The sums over the modes don't count as values, since they need every mode to be real. With every imaginary mode taken as a real one of the same size, the sums over the zone give a mean frequency of 412 cm⁻¹, a zero-point energy of 76.7 meV per atom, and at 298 K an entropy of 20.8 and a heat capacity of 17.7 J/(K·mol of atoms). The lowest gap in the spectrum runs from 302 to 309 cm⁻¹.", "The dispersion's lines are in the reciprocal axes of the conventional cell, and run from Γ up to the wave that doubles the primitive cell. A point with * is interpolated, which is least sure for the lowest branches, and can make a real mode imaginary. At ζ = 0 the longitudinal modes have their shift for that direction. Here the interpolation may well make the lowest modes too soft. Only the lowest and the highest modes are listed, and … stands for the rest."]}, "run_times": {"this_property": ["Our DFT code, r²SCAN single point, 211 runs: from 24 s (42 atoms, 48 k-points) to 2.9 min (168 atoms, 9 k-points) on 16 vCPUs, summing to 3.7 h.", "Our DFT code, r²SCAN single point (42 atoms, 36 k-points): 76 s on 4 vCPUs (AMD EPYC).", "Our DFT code, r²SCAN DFPT permittivity and Born charges with their ground state (42 atoms, 3×3×3 k-mesh, further k-points of its own for the field's response): 53 s on 16 vCPUs (AMD EPYC).", "phonopy, phonon spectrum and thermal properties from given force constants (42 atoms): 14 s on 4 vCPUs (AMD EPYC).", "phonopy, phonon density of states from given force constants (42 atoms): 6 s on 4 vCPUs (AMD EPYC).", "phonopy, phonon dispersion from given force constants (42 atoms): 3 s on 4 vCPUs (AMD EPYC).", "Together these used 59 vCPU-hours."]}}